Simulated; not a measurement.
{"formula": "Co2As2O7", "space_group": "P-1", "property": "a calculation that gave no result", "of": {"calculation": "magnetocrystalline anisotropy", "settings": {"functional": "r2SCAN", "self-consistent": false}}, "method": {"name": "magnetocrystalline anisotropy, for the crystal as relaxed in r²SCAN+U (U = 2.3 eV on Co)", "program": "dft"}, "notes": ["The remaining notes are on the crystal's structure and ground state.", "In our tests on oxides, the gap in r²SCAN with a U missed measured ones by 0.5 eV on average, and was about as often too wide as too narrow.", "r²SCAN+U can choose the wrong magnetic order, or give one to a crystal that really has none."], "caution": "The crystal's structure or ground state is in some doubt; see the notes after the results.", "structure": {"cell": {"a": 5.338, "b": 7.686, "c": 16.084, "alpha": 82.45, "beta": 88.45, "gamma": 85.25}, "sites": [["Co", "2i", 0.0933, 0.7395, 0.2391], ["Co", "2i", 0.1184, 0.818, 0.563], ["Co", "2i", 0.2734, 0.392, 0.039], ["Co", "2i", 0.3463, 0.4011, 0.3668], ["Co", "2i", 0.4952, 0.0322, 0.1621], ["As", "2i", 0.0135, 0.7341, 0.775], ["As", "2i", 0.1965, 0.3776, 0.5761], ["As", "2i", 0.2084, 0.8214, 0.0268], ["As", "2i", 0.3781, 0.3887, 0.8285], ["As", "2i", 0.3782, 0.965, 0.3687], ["O", "1a", 0, 0, 0], ["O", "2i", 0.0593, 0.6267, 0.3611], ["O", "2i", 0.0522, 0.643, 0.0239], ["O", "2i", 0.0841, 0.2565, 0.3248], ["O", "2i", 0.0955, 0.5054, 0.7933], ["O", "2i", 0.153, 0.3288, 0.4797], ["O", "2i", 0.1434, 0.9413, 0.4398], ["O", "2i", 0.2145, 0.2459, 0.1519], ["O", "2i", 0.2658, 0.8384, 0.781], ["O", "2i", 0.248, 0.1947, 0.8256], ["O", "2i", 0.2816, 0.8387, 0.1266], ["O", "2i", 0.2756, 0.9536, 0.2711], ["O", "2i", 0.3374, 0.5668, 0.5738], ["O", "2i", 0.4037, 0.5567, 0.2457], ["O", "2i", 0.4114, 0.223, 0.6271], ["O", "2i", 0.4374, 0.4595, 0.9202], ["O", "2i", 0.4537, 0.8697, 0.6132], ["O", "2i", 0.4539, 0.8364, 0.9604]], "relaxed_in": "r²SCAN+U (U = 2.3 eV on Co)", "starting_structure": "a measured one from the Crystallography Open Database"}, "ground_state": {"method": "r²SCAN+U", "program": "dft", "energy_above_hull_meV_per_atom": 14, "magnetic_order": "antiferromagnetic", "kind_of_order_is_decided_in_this_method": false}, "notes_on_the_results": {"notes": ["The anisotropy is not settled, since the spins' response to spin–orbit coupling comes out unstable. An unstable response may be the method's fault, or the calculated collinear order may be no minimum.", "The remaining notes are on the crystal's structure and ground state.", "The magnetic order is undecided, since the lowest states are too close to rank with confidence.", "The electrons with a U may settle in several states, and the search for others didn't end, so a lower one may have been missed."]}, "run_times": {"this_calculation": ["r²SCAN single point with force-theorem magnetic anisotropy, stopped by an error, 2 runs (110 atoms, 12 k-points, spin-polarised): 23 to 27 min each on 16 vCPUs (AMD EPYC).", "r²SCAN single point with force-theorem magnetic anisotropy, stopped by an error (110 atoms, 12 k-points, spin-polarised): 89 min on 32 vCPUs (Intel Xeon).", "Together these used 61 vCPU-hours."]}}